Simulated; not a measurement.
{"formula": "CuO", "space_group": "P4_2/mmc", "property": "a calculation that gave no result", "of": {"calculation": "a search for hops in a learned potential", "settings": {"ion": "Cu", "by": "vacancy"}}, "method": {"name": "a search for hops in a learned potential, for the crystal as relaxed in r²SCAN", "program": "UPET 0.3.1, and the DFT code"}, "notes": ["The remaining notes are on the crystal's structure and ground state.", "A real form can lie above another if it is made at high pressure or temperature. DFT can also misrank two forms, as r²SCAN puts rutile above anatase, and hcp Co above bcc.", "r²SCAN binds monovalent Cu in oxides too weakly against divalent Cu and the metal, by about 0.1 eV for each Cu atom in our test against measurement. So it makes Cu₂O unstable against CuO and Cu, though the real one is stable.", "r²SCAN can choose the wrong magnetic order, or give one to a crystal that really has none."], "caution": "The crystal's structure or ground state is in some doubt; see the notes after the results.", "structure": {"cell": {"a": 2.894, "c": 5.141}, "sites": [["Cu", "2c", 0, 0.5, 0], ["O", "2e", 0, 0, 0.25]], "relaxed_in": "r²SCAN", "starting_structure": "a measured one from the Crystallography Open Database"}, "ground_state": {"method": "r²SCAN", "program": "dft", "energy_above_hull_meV_per_atom": 9, "magnetic_order": "antiferromagnetic"}, "notes_on_the_results": {"notes": ["No barrier is given for Cu by vacancies, since the search in the learned potential failed to reach the saddle of a hop that may decide the barrier. So DFT had no sound path to calculate. The search ran in the learned potential PET-OMat, in a supercell of 72 atoms that repeats every 10.1 Å, with the crystal's lattice held. The vacancy and its saddles were then relaxed again in a cell of 288 atoms (16.0 Å), whose energies are given. The potential has no notion of charge. Energies are counted from the vacancy's lowest form. The lowest hops are one of 4.09 Å along [1 −1 0], with its saddle at 0.63 eV (1.66 in the smaller cell); one of 2.89 Å along a, at 0.96 eV in the smaller cell; one of 3.29 Å along [111], at 1.11 eV; another of 2.89 Å along a, at 1.24 eV; one of 4.09 Å along [110], at 1.78 eV. A saddle that is given only for the smaller cell couldn't be followed into the larger. Of 7 candidate hops, 5 were followed to a saddle. As the potential relaxes them, without DFT, the hops that it followed to a saddle cross the crystal along [1 −1 0] at 0.63 eV, which fails a check and may be far off. That figure doesn't count as a value. Halfway along, and roughly relaxed by the potential in the smaller cell, one hop whose saddle wasn't reached lies at 1.05 eV. The search broke down there, so that is no result. Its band had its highest image at 5.16 eV when given up, which is no result either. Every barrier, place, length and energy here, but the perfect crystal's, comes from structures that the learned potential relaxed and DFT didn't. Fixed settings of the search for hops, unless a run says otherwise: BFGS relaxes the defect's forms to 0.015 eV/Å or for 150 steps, whichever comes first. A band starts with 5 to 9 images between its ends, and has springs of 1 eV/Å² and the improved tangent. FIRE moves it to 0.3 eV/Å or for 25 steps, and then, with its top image climbing and looser limits for the others, to 0.04 eV/Å or for 80 steps. A band that passes a resting place is split there. A top image that hasn't settled is then moved on its own, by BFGS. A hop is given up if its ends relax to other places, if over 0.12 eV/Å is left on its top image, or if an atom jumps over 2.2 Å between images. In a larger cell BFGS relaxes each form and saddle to 0.01 eV/Å or for 110 steps, with a saddle kept from moving along its band. Any band still running 120 minutes into the search is stopped, and so is any relaxation at 180 minutes. Within one search, any second potential only recalculates the energies, with no atom moved, and its figures aren't given here.", "The remaining notes are on the crystal's structure and ground state.", "Its volume ends 6% larger than in the measured structure from which it began, which is beyond the usual error.", "The crystal's relaxation began in space group C2/c with 4 atoms in the primitive cell, and ended within 0.03 Å of the higher symmetry of space group P4_2/mmc.", "The crystal lies 9 meV per atom above another structure of this formula, one from the Materials Project in space group C2/c. That structure was calculated in its measured magnetic order, which our search of orders doesn't reach.", "Without a U, the gap in r²SCAN of a compound with moments on an open d shell can be several times too narrow."]}, "run_times": {"this_calculation": ["The learned potential PET-OMat, relaxations and nudged elastic bands for a vacancy's hops (71 atoms, at least 5 paths, minima and saddles relaxed again with 287 atoms): 5.1 min on 16 vCPUs (Intel Xeon)."]}}